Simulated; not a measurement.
{"formula": "Co2P2O7", "space_group": "P-1", "property": "magnetic ordering temperature, exchange couplings and magnons", "method": {"name": "r²SCAN+U (U = 2.3 eV on Co) fit to collinear orders' energies, with a classical Monte Carlo", "program": "The DFT code and UppASD 6.0.2", "known_error": "On oxides and fluorides with a U it was mostly too low, and came within a quarter of the measured ordering temperature for 7 of 9 in our first test but only 1 of 11 in a second, where it gave 0.1 to 2 times the measured one, and it was far too high for a ferromagnetic iodide."}, "notes": ["The couplings are from the energies of collinear orders, with the relaxed crystal held. 27 runs were made, in cells of up to 44 atoms. The k-meshes have 20 to 40 points.", "The magnons are from linear spin-wave theory without anisotropy.", "The Curie–Weiss temperature is much rougher than an ordering temperature, and can have the wrong sign where couplings compete.", "A coupling's neighbours are the number of such pairs that an atom of its first site has, on average.", "With the same couplings, quantum spins S would have mean-field and Curie–Weiss temperatures (S + 1)/S times as large as these classical ones.", "With a U the couplings and magnons may still be too strong. Classical spins order too low, which can hide that in the temperature.", "The remaining notes are on the crystal's structure and ground state.", "The crystal's structure is within 0.1 Å of space group C2/m.", "In our tests on oxides, the gap in r²SCAN with a U missed measured ones by 0.5 eV on average, and was about as often too wide as too narrow.", "r²SCAN+U can choose the wrong magnetic order, or give one to a crystal that really has none.", "With a U, an order of the d orbitals can distort a crystal far more than it really does."], "caution": "Some of these results are doubtful; see the notes after them.", "values": {"neel_temperature_K": 8.0, "mean_field_temperature_K": 11, "curie_weiss_temperature_K": -10, "model_keeps_the_order": true, "magnon_bandwidth_meV": 2.0, "fastest_magnon_speed_km_per_s": 1.1, "slowest_magnon_speed_km_per_s": 0.45, "mean_spins_with_what_they_induce_μB": {"Co": 3.0}, "chief_couplings": [{"pair": "Co–Co", "distance_Å": 3.16, "neighbours": 1, "spins": "opposed", "J_meV": 0.41}, {"pair": "Co–Co", "distance_Å": 3.39, "neighbours": 1, "spins": "opposed", "J_meV": -0.55}, {"pair": "Co–Co", "distance_Å": 3.44, "neighbours": 1, "spins": "opposed", "J_meV": -0.14}, {"pair": "Co–Co", "distance_Å": 4.5, "neighbours": 2, "spins": "opposed", "J_meV": -0.08}, {"pair": "Co–Co", "distance_Å": 5.18, "neighbours": 1, "spins": "opposed", "J_meV": -0.73}, {"pair": "Co–Co", "distance_Å": 5.47, "neighbours": 1, "spins": "parallel", "J_meV": 0.12}, {"pair": "Co–Co", "distance_Å": 6.44, "neighbours": 2, "spins": "opposed", "J_meV": -0.49}, {"pair": "Co–Co", "distance_Å": 6.47, "neighbours": 2, "spins": "opposed", "J_meV": -0.33}]}, "structure": {"cell": {"a": 4.496, "b": 5.277, "c": 5.306, "alpha": 103.89, "beta": 97.85, "gamma": 98.03}, "sites": [["Co", "2i", 0.4954, 0.3082, 0.6872], ["P", "2i", 0.0926, 0.7794, 0.7837], ["O", "1a", 0, 0, 0], ["O", "2i", 0.2126, 0.379, 0.376], ["O", "2i", 0.2757, 0.6173, 0.9258], ["O", "2i", 0.2803, 0.9233, 0.624]], "relaxed_in": "r²SCAN+U (U = 2.3 eV on Co)", "starting_structure": "a calculated one from the Materials Project"}, "ground_state": {"method": "r²SCAN+U", "program": "dft", "energy_above_hull_meV_per_atom": 8, "magnetic_order": "antiferromagnetic"}, "notes_on_the_results": {"notes": ["They are fitted to E = −Σ J e·e over pairs of unit vectors, so a positive J favours parallel spins. There are 16 couplings, out to 6.5 Å, which take in those of longer bonds. Of the couplings, 8 are too small to tell from none, and taken as none. The fit misses the energies by 0.08 meV per spin, where those energies span 2.8 meV per spin. So large a misfit could hide weak couplings that matter, so the results are rough.", "All of one atom's couplings add up to: Co +2.93 meV. In such a sum each counts as positive where it favours this order. In the model, parallel spins lie 2.8 meV per spin above this order, with the structure held.", "In the model this order is stable against every small turn, so no spiral, canting or other order lies lower.", "The remaining notes are on the crystal's structure and ground state.", "The crystal's relaxation began in space group C2/m with 11 atoms in the primitive cell, and didn't keep that symmetry.", "The crystal lies 8 meV per atom above another structure of this formula, a measured one (COD 2006658) in space group P2_1/c."]}, "run_times": {"this_property": ["r²SCAN+U single point, 27 runs (spin-polarised): from 9 s (22 atoms, 40 k-points) to 72 s (44 atoms, 20 k-points) on 16 vCPUs, summing to 15 min.", "UppASD, classical Heisenberg Monte Carlo temperature scan with the model's ground state and spin waves (4 spins and 22 couplings per cell, supercells of some thousands of spins): 18 s on 16 vCPUs (AMD EPYC).", "Together these used 4.0 vCPU-hours."]}}